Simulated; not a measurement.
{"formula": "Ba3ZnRuIrO9", "space_group": "P-3m1", "property": "Bader charges", "method": {"name": "r²SCAN, with Bader's analysis of the density", "program": "our DFT code", "known_error": "In our tests on over 100 crystals, our DFT code's and VASP's mean charges of an element differed by 0.01 e in the median, and by about 0.3 e at most, in perchlorates, where our DFT code's match a calculation with all the electrons."}, "notes": ["A Bader charge is not an oxidation state: in a salt it's usually smaller, and in an alloy it also counts how the atoms share the space.", "Our own script averages the atoms' charges, and gives any maximum of the density on a bond between two like atoms of a non-metal or metalloid to those atoms.", "The values leave out spin–orbit coupling.", "The remaining notes are on the crystal's structure and ground state.", "The ground state's band edges weren't searched for again with spin–orbit coupling, so its gap with that may be too wide. The ground state's two gaps alone don't show whether spin–orbit coupling has inverted the bands.", "The magnetic orders were compared without spin–orbit coupling, which is strong on Ru and Ir, and can change which is lowest.", "r²SCAN can choose the wrong magnetic order, or give one to a crystal that really has none."], "caution": "The crystal's structure or ground state is in some doubt; see the notes after the results.", "values": {"mean_charges_e": {"Ba": 1.62, "Zn": 1.44, "Ru": 2.0, "Ir": 1.91, "O": -1.13}, "mean_basin_volumes_Å3": {"Ba": 21.9, "Zn": 8.3, "Ru": 9.7, "Ir": 11.1, "O": 12.3}}, "structure": {"cell": {"a": 5.78, "c": 14.242}, "sites": [["Ba", "2c", 0, 0, 0.2488], ["Ba", "2d", "1/3", "2/3", 0.0877], ["Ba", "2d", "1/3", "2/3", 0.4108], ["Zn", "1a", 0, 0, 0], ["Zn", "1b", 0, 0, 0.5], ["Ru", "2d", "1/3", "2/3", 0.6533], ["Ir", "2d", "1/3", "2/3", 0.8443], ["O", "6i", 0.1716, 0.8284, 0.5835], ["O", "6i", 0.1706, 0.8294, 0.9171], ["O", "6i", 0.484, 0.516, 0.7496]], "relaxed_in": "r²SCAN", "starting_structure": "a calculated one from the Materials Project"}, "ground_state": {"method": "r²SCAN", "program": "our DFT code", "energy_above_hull_meV_per_atom": 5, "magnetic_order": "antiferromagnetic"}, "notes_on_the_results": {"notes": ["The remaining notes are on the crystal's structure and ground state.", "In its magnetic order, a distortion strains the crystal by up to 0.3% and shifts atoms by up to 0.02 Å, which is averaged out in the structure that is given.", "Without a U, the gap in r²SCAN of a compound with moments on an open d shell can be several times too narrow."]}, "run_times": {"this_property": ["Our DFT code, r²SCAN single point with Bader charges (60 atoms, 64 k-points, spin-polarised): 4.1 min on 16 vCPUs (AMD EPYC)."]}}